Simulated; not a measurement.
{"formula": "NiSb3(PO4)6", "space_group": "R3", "property": "Bader charges", "method": {"name": "r²SCAN+U (U = 2.4 eV on Ni), with Bader's analysis of the density", "program": "our DFT code", "known_error": "In our tests on over 100 crystals, our DFT code's and VASP's mean charges of an element differed by 0.01 e in the median, and by about 0.3 e at most, in perchlorates, where our DFT code's match a calculation with all the electrons."}, "notes": ["A Bader charge is not an oxidation state: in a salt it's usually smaller, and in an alloy it also counts how the atoms share the space.", "Our own script averages the atoms' charges, and gives any maximum of the density on a bond between two like atoms of a non-metal or metalloid to those atoms.", "The values leave out spin–orbit coupling.", "The remaining notes are on the crystal's structure and ground state.", "In our tests on oxides, the gap in r²SCAN with a U missed measured ones by 0.5 eV on average, and was about as often too wide as too narrow.", "r²SCAN+U can choose the wrong magnetic order, or give one to a crystal that really has none."], "caution": "The crystal's structure or ground state is in some doubt; see the notes after the results.", "values": {"mean_charges_e": {"Ni": 1.82, "Sb": 3.3, "P": 3.91, "O": -1.47}, "mean_basin_volumes_Å3": {"Ni": 7.3, "Sb": 8.4, "P": 2.8, "O": 15.6}}, "structure": {"cell": {"a": 8.273, "c": 22.215}, "sites": [["Ni", "3a", 0, 0, 0.0037], ["Sb", "3a", 0, 0, 0.2138], ["Sb", "3a", 0, 0, 0.499], ["Sb", "3a", 0, 0, 0.708], ["P", "9b", 0.004, 0.2848, 0.104], ["P", "9b", 0.0025, 0.7127, 0.6079], ["O", "9b", 0.0835, 0.2213, 0.7583], ["O", "9b", 0, 0.8028, 0.5472], ["O", "9b", 0.0855, 0.2201, 0.0561], ["O", "9b", -0.0302, 0.8011, 0.268], ["O", "9b", 0.1429, 0.4613, 0.8325], ["O", "9b", 0.1976, 0.7532, 0.3236], ["O", "9b", 0.1968, 0.7566, 0.6222], ["O", "9b", 0.1306, 0.4974, 0.113]], "relaxed_in": "r²SCAN+U (U = 2.4 eV on Ni)", "starting_structure": "a calculated one from the Materials Project"}, "ground_state": {"method": "r²SCAN+U", "program": "our DFT code", "energy_above_hull_meV_per_atom": 13, "magnetic_order": "ferromagnetic", "kind_of_order_is_decided_in_this_method": false}, "notes_on_the_results": {"notes": ["The basins leave out 4% of the cell, where the density is under 0.001 electrons per bohr³.", "The remaining notes are on the crystal's structure and ground state.", "The crystal's relaxation moved far from the starting structure.", "The magnetic order is undecided, since the lowest states are too close to rank with confidence. The spins lie 8.3 Å or more apart and hardly couple, so they would be paramagnetic at all but the lowest temperatures."]}, "run_times": {"this_property": ["Our DFT code, r²SCAN+U single point with Bader charges (34 atoms, 98 k-points, spin-polarised): 83 s on 16 vCPUs (AMD EPYC)."]}}